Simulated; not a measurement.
{"formula": "C14H10AgN5O3S2", "space_group": "P2/c", "property": "band gap under pressure", "method": {"name": "r²SCAN+rVV10, from cells of slightly less and more volume with the shape and atoms relaxed, at 0 K", "program": "dft", "known_error": "In our tests of r²SCAN on nine mostly stiff crystals without moments, the gap's dE/d ln V was on average 1.0 eV from the measured one and its dE/dP 7 meV per GPa, though a soft crystal's error per GPa can be many times that."}, "notes": ["Its molecules, chains or layers are only weakly bound to one another, so the modulus, and any slope per GPa, is rough.", "The remaining notes are on the crystal's structure and ground state.", "r²SCAN+rVV10 puts Cu's and Ag's filled d levels too high, so such a compound's gap is typically 0.6 to 1.1 eV too narrow, and can close."], "caution": "Some of these results are doubtful; see the notes after them.", "structure": {"cell": {"a": 3.665, "b": 7.841, "c": 25.861, "beta": 94.69}, "sites": [["Ag", "2e", 0, 0.1222, 0.25], ["C", "4g", 0.0141, 0.4867, 0.0739], ["C", "4g", 0.0495, 0.4576, 0.5241], ["C", "4g", 0.1242, 0.3931, 0.6126], ["C", "4g", 0.2443, 0.2451, 0.5918], ["C", "4g", 0.3406, 0.0669, 0.1032], ["C", "4g", 0.4389, 0.1023, 0.8331], ["C", "4g", 0.4992, 0.1619, 0.3571], ["O", "2e", 0, 0.6731, 0.25], ["O", "4g", 0.1589, 0.4329, 0.2873], ["N", "2e", 0, 0.5133, 0.25], ["N", "4g", 0.3617, 0.0552, 0.3179], ["N", "4g", 0.3783, 0.1014, 0.6189], ["H", "4g", 0.0994, 0.3633, 0.4175], ["H", "4g", 0.106, 0.4137, 0.6537], ["H", "4g", 0.1974, 0.1, 0.0665], ["H", "4g", 0.365, 0.2169, 0.8114], ["H", "4g", 0.477, 0.2983, 0.3531], ["S", "4g", 0.23, 0.2527, 0.5248]], "relaxed_in": "r²SCAN+rVV10", "starting_structure": "a measured one from the Crystallography Open Database"}, "values": {"gap_slope_with_pressure_meV_per_GPa": -149, "gap_slope_with_log_volume_eV": 2.3, "least_direct_gap_slope_with_log_volume_eV": 3.13, "hydrostatic_bulk_modulus_GPa": 15.4}, "ground_state": {"method": "r²SCAN+rVV10", "program": "dft", "energy_above_hull_meV_per_atom": 380, "band_gap_eV": 2.23, "magnetic_order": "none"}, "notes_on_the_results": {"notes": ["With 2% less and more volume (steps of 0.02 in ln V), and the shape and atoms relaxed, the pressure changes by +0.34 and −0.28 GPa, which is a bulk modulus of 15.4 GPa. Each 1% of volume changes a by 0.59%, b by 0.36% and c by 0.08%, and the angles too.", "The r²SCAN+rVV10 gap changes by −47 meV when squeezed and by +45 meV when stretched, so dE/d ln V is 2.30 eV and dE/dP is −149.0 meV per GPa.", "The least direct gap changes by −64 meV when squeezed and by +61 meV when stretched, so its dE/d ln V is 3.13 eV and its dE/dP is −202.8 meV per GPa.", "Its elastic constants didn't settle whether the structure is mechanically stable, and these results are for it with its symmetry kept.", "The remaining notes are on the crystal's structure and ground state.", "Its volume ends 6% smaller than in the measured structure from which it began. The calculation leaves out thermal and zero-point expansion."]}, "run_times": {"this_property": ["r²SCAN+rVV10 relaxation in a fixed cell, 9 runs (70 atoms, 64 k-points): from 22 s (1 step) to 2.6 min (7 steps) on 16 vCPUs, summing to 14 min.", "r²SCAN+rVV10 single point with band energies, 3 runs (70 atoms): from 15 s (18 k-points, bands at 28 k-points) to 20 s (21 k-points, bands at 28 k-points) on 16 vCPUs, summing to 54 s.", "Together these used 4.1 vCPU-hours."]}}